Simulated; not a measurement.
{"formula": "Sc3HfZr4N8", "space_group": "R-3m", "property": "plasma frequency and Fermi velocity", "method": {"name": "r²SCAN", "program": "The DFT code and BoltzTraP2 26.3.1", "known_error": "In our tests on 28 metals, its plasma frequencies missed the measured ones by 13% in the median and were mostly too high, most of all in the magnets Fe and FeSn, at 1.7 and 2.6 times the measured."}, "notes": ["The sums over the Fermi surface are at 300 K, without spin–orbit coupling. The plasma frequency is Drude's, unscreened. All electrons are taken to have one mean free path λ, which isn't calculated. Correlations that make electrons heavier are left out."], "caution": "Some of these results are doubtful; see the notes after them.", "values": {"plasma_frequency_eV": 6.37, "rms_fermi_velocity_1e5_m_per_s": 8.41, "resistivity_times_mean_free_path_1e-16_ohm_m2": 10.7, "lowest_plasma_frequency_eV": 5.81, "highest_plasma_frequency_eV": 6.63, "resistivity_times_mean_free_path_along_best_axis_1e-16_ohm_m2": 9.99, "resistivity_times_mean_free_path_along_worst_axis_1e-16_ohm_m2": 12.3}, "structure": {"cell": {"a": 6.42, "c": 15.769}, "sites": [["Sc", "9d", 0.5, 0, 0.5], ["Hf", "3b", 0, 0, 0.5], ["Zr", "3a", 0, 0, 0], ["Zr", "9e", 0.5, 0, 0], ["N", "6c", 0, 0, 0.2498], ["N", "18h", 0.1655, 0.8345, 0.5818]], "relaxed_in": "r²SCAN", "starting_structure": "a calculated one from the Alexandria database"}, "ground_state": {"method": "r²SCAN", "program": "dft", "energy_above_hull_meV_per_atom": 10, "magnetic_order": "none"}, "notes_on_the_results": {"notes": ["The plasma frequency is 6.63 eV in the ab plane and 5.81 along c, with a root mean square of 6.37. On their own k-mesh, these sums have 0.26 states per eV and atom at the Fermi level.", "The resistivity times λ is 9.99 × 10⁻¹⁶ Ω m² in the ab plane and 12.3 along c, with a harmonic mean of 10.7.", "A check of the slopes at some points suggests that the interpolation makes the plasma frequency about 3% too low."]}, "run_times": {"this_property": ["r²SCAN single point with band energies, 27 runs (16 atoms, 6×6×6 k-mesh): from 9 s (bands at 49 k-points) to 48 s (bands at 1,127 k-points) on 16 vCPUs, summing to 14 min.", "BoltzTraP2, band interpolation and Boltzmann transport, 5 runs (16 atoms, 6 bands): from 9 s (49 irreducible k-points) to 32 s (2,255 irreducible k-points) on 4 vCPUs (Intel Xeon), summing to 70 s.", "BoltzTraP2, band interpolation and Boltzmann transport, 2 runs (16 atoms, 6 bands): 2.4 min (6,181 irreducible k-points) and 14 min (13,131 irreducible k-points) on 32 vCPUs (Intel Xeon).", "Together these used 12 vCPU-hours."]}}